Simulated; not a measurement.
{"formula": "TaMnNi6", "space_group": "P4/mmm", "property": "magnetic moments under pressure", "method": {"name": "r²SCAN, from cells of slightly less and more volume with the shape and atoms relaxed, at 0 K", "program": "dft", "known_error": "In our tests of r²SCAN on three strongly magnetic metals, the net moment's fall with pressure was within 12% of the measured one in two of them, but three times too small in YFe₂, and in 29 crystals whose d ln m/d ln V was 1 or more, another meta-GGA found no magnetic order in half, and typically differed by a factor of two in the rest."}, "notes": ["The values leave out spin–orbit coupling.", "The remaining notes are on the crystal's structure and ground state.", "r²SCAN can give a metal moments that are too large, or that the real one lacks, and can choose the wrong order."], "structure": {"cell": {"a": 5.091, "c": 3.581}, "sites": [["Ta", "1a", 0, 0, 0], ["Mn", "1c", 0.5, 0.5, 0], ["Ni", "2f", 0, 0.5, 0], ["Ni", "4k", 0.2512, 0.2512, 0.5]], "relaxed_in": "r²SCAN", "starting_structure": "a guess, made by putting other elements into another crystal's structure, and relaxing or resizing it with learned potentials"}, "values": {"log_moment_slope_with_log_volume": 1.01, "hydrostatic_bulk_modulus_GPa": 209}, "ground_state": {"method": "r²SCAN", "program": "dft", "energy_above_hull_meV_per_atom": 11, "magnetic_order": "ferromagnetic"}, "notes_on_the_results": {"notes": ["With 2% less and more volume (steps of 0.02 in ln V), and the shape and atoms relaxed, in the same magnetic order, the pressure changes by +4.39 and −3.98 GPa, which is a bulk modulus of 209 GPa. Each 1% of volume changes a by 0.35% and c by 0.31%.", "The integral of the spin density's size, which is 0.74 μB per atom, changes by −1.96% when squeezed and by +2.06% when stretched, so d ln m/d ln V is 1.01. The net moment changes by −0.076 and +0.079 μB per formula unit."]}, "run_times": {"this_property": ["r²SCAN relaxation in a fixed cell, 7 runs (8 atoms, 882 k-points, spin-polarised): from 13 s (1 step) to 21 s (3 steps) on 16 vCPUs (AMD EPYC), summing to 1.9 min."]}}